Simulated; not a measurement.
{"formula": "ErPdSb", "space_group": "F-43m", "property": "relaxed structure and ground state", "method": {"name": "optB88-vdW", "program": "VASP 6.6.1", "in_general": "The crystal is relaxed with density functional theory in VASP, a plane-wave PAW code, using optB88-vdW, a nonlocal van der Waals functional, with spin. DFT starts from a learned potential's guess (PET-MAD or PET-OMat) where that lies near the starting structure, and from the starting structure too where the guess goes far. A few collinear magnetic orders are tried wherever a moment survives, and the relaxation keeps the starting symmetry unless such an order lowers it. All this is at 0 K, for perfectly ordered crystals, without zero-point energy, spin–orbit coupling or a Hubbard U. VASP gives the energies, forces and stresses, and our own optimiser moves the atoms and the cell, with the stress corrected for the finite cutoff.", "caveats": ["Holding 4f in the core can leave false steps in formation energy against La and Lu, which keep it in the valence. We haven't measured them in optB88-vdW. A frozen 4f shell overstates the lanthanides' contraction. In our r²SCAN tests against measured cells, insulators' volumes were typically 2% too large with Pr or Nd and 1 to 2% too small with Dy to Tm, against 0.5% too large with Y, La or Lu.", "Our PAW files hold the 4f electrons of Er in the core, as those of a trivalent ion, so its 4f moments and levels are left out unless a method treats that shell by name."]}, "notes": ["Er is calculated as trivalent, with its 4f electrons held in the core, so their moment and levels are left out.", "Holding 4f in the core can leave false steps in formation energy against La and Lu, which keep it in the valence. We haven't measured them in optB88-vdW. A frozen 4f shell overstates the lanthanides' contraction. In our r²SCAN tests against measured cells, insulators' volumes were typically 2% too large with Pr or Nd and 1 to 2% too small with Dy to Tm, against 0.5% too large with Y, La or Lu."], "values": {"volume_Å3_per_atom": 23.42, "density_g_per_cm3": 9.34, "formation_energy_eV_per_atom": -1.112, "band_gap_eV": 0.2, "least_direct_gap_eV": 0.68, "magnetic_order_without_4f_moments": "none"}, "structure": {"cell": {"a": 6.55}, "sites": [["Er", "4a", 0, 0, 0], ["Pd", "4c", 0.25, 0.25, 0.25], ["Sb", "4b", 0.5, 0.5, 0.5]], "relaxed_in": "optB88-vdW", "starting_structure": "a calculated one from the Materials Project", "before_relaxation": {"space_group": "F-43m", "cell": {"a": 6.524}, "sites": [["Er", "4a", 0, 0, 0], ["Pd", "4c", 0.25, 0.25, 0.25], ["Sb", "4b", 0.5, 0.5, 0.5]]}}, "notes_on_the_results": {"notes": ["Relaxed ErPdSb: space group F-43m, 3 atoms in the primitive cell, 23.42 Å³ per atom, 9.34 g/cm³", "Neighbours: Er has 4 Pd at 2.84 Å and 6 Sb at 3.28 Å. Pd has 4 Er at 2.84 Å and 4 Sb at 2.84 Å. Sb has 4 Pd at 2.84 Å and 6 Er at 3.28 Å.", "Formation energy: −1.112 eV per atom, from hcp Er (space group P6_3/mmc), fcc Pd (space group Fm-3m, ferromagnetic in optB88-vdW, unlike the real metal) and rhombohedral Sb (space group R-3m).", "Magnetism: no moments survive from a start with parallel spins. Er's 4f moment is left out, since its 4f electrons are held in the core.", "Band gap (optB88-vdW): 0.20 eV, indirect, from Γ to X. The least direct gap is 0.68 eV, at Γ."]}, "run_times": {"this_calculation": ["VASP, optB88-vdW single point, 3 runs (3 atoms): from 14 s (4×4×4 k-mesh, spin-polarised, light settings) to 19 s (8×8×8 k-mesh) on 16 vCPUs, summing to 51 s.", "The learned potential PET-OMat, finite-difference Hessian to precondition DFT's relaxation (3 atoms): 12 s on 4 vCPUs (AMD EPYC).", "VASP, optB88-vdW relaxation (3 atoms, 5×5×5 k-mesh, 2 steps): 26 s on 16 vCPUs (AMD EPYC).", "VASP, optB88-vdW single point with band energies (3 atoms, 7×7×7 k-mesh, bands at 79 k-points): 47 s on 16 vCPUs (Intel Xeon).", "Together these used 34 vCPU-minutes."]}}